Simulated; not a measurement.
{"formula": "Rb2KInF6", "space_group": "Fm-3m", "property": "Bader charges", "method": {"name": "r²SCAN, with Bader's analysis of the density", "program": "our DFT code", "known_error": "In our tests on over 100 crystals, our DFT code's and VASP's mean charges of an element differed by 0.01 e in the median, and by about 0.3 e at most, in perchlorates, where our DFT code's match a calculation with all the electrons."}, "notes": ["A Bader charge is not an oxidation state: in a salt it's usually smaller, and in an alloy it also counts how the atoms share the space.", "Our own script averages the atoms' charges, and gives any maximum of the density on a bond between two like atoms of a non-metal or metalloid to those atoms.", "The remaining notes are on the crystal's structure and ground state.", "A real form can lie above another if it is made at high pressure or temperature. DFT can also misrank two forms, as r²SCAN puts rutile above anatase, and hcp Co above bcc.", "The gap of a halide in r²SCAN is typically 25 to 35% too narrow, by our tests."], "structure": {"cell": {"a": 9.121}, "sites": [["Rb", "8c", 0.25, 0.25, 0.25], ["K", "4a", 0, 0, 0], ["In", "4b", 0.5, 0.5, 0.5], ["F", "24e", 0.2729, 0, 0]], "relaxed_in": "r²SCAN", "starting_structure": "a measured one from the Crystallography Open Database"}, "values": {"mean_charges_e": {"Rb": 0.92, "K": 0.88, "In": 2.17, "F": -0.82}, "mean_basin_volumes_Å3": {"Rb": 28.4, "K": 17.4, "In": 10.9, "F": 17.4}}, "ground_state": {"method": "r²SCAN", "program": "our DFT code", "energy_above_hull_meV_per_atom": 15, "magnetic_order": "none"}, "notes_on_the_results": {"notes": ["The remaining notes are on the crystal's structure and ground state.", "The crystal lies 15 meV per atom above another structure of this formula, a measured one (COD 1529484) in space group P2_1/c."]}, "run_times": {"this_property": ["Our DFT code, r²SCAN single point with Bader charges (10 atoms, 6×6×6 k-mesh): 8 s on 4 vCPUs (AMD EPYC)."]}}